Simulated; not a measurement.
{"formula": "C14H10N4S2", "space_group": "P2_1/c", "property": "effective masses", "method": {"name": "r²SCAN+rVV10 without spin–orbit coupling or phonons, as the bare bands' conductivity masses, averaged over each edge's carriers at 300 K", "program": "The DFT code and BoltzTraP2 26.3.1"}, "notes": ["A carrier's mass is the harmonic mean over directions.", "The distance to the next band is the least at one k-point, among the states within 0.1 eV of the edge.", "A density-of-states mass gives the effective density of states at 300 K, and can lie under the conductivity mass where a band isn't parabolic.", "Coordinates of k are in the reciprocal axes of the conventional cell.", "The remaining notes are on the crystal's structure and ground state.", "In a crystal of molecules, the gap in r²SCAN+rVV10 was typically 35 to 45% narrower than by G₀W₀ in our tests."], "caution": "Some of these results are doubtful; see the notes after them.", "structure": {"cell": {"a": 3.833, "b": 6.985, "c": 23.717, "beta": 102.99}, "sites": [["C", "4e", 0.012, 0.029, 0.4715], ["C", "4e", 0.0436, 0.5361, 0.1287], ["C", "4e", 0.1131, 0.2103, 0.3867], ["C", "4e", 0.0999, 0.0661, 0.5802], ["C", "4e", 0.2666, 0.5387, 0.3601], ["C", "4e", 0.2867, 0.192, 0.7972], ["C", "4e", 0.3631, 0.61, 0.3122], ["H", "4e", 0.1227, 0.4879, 0.1732], ["H", "4e", 0.2186, 0.605, 0.3987], ["H", "4e", 0.2295, 0.2046, 0.5833], ["H", "4e", 0.2773, 0.3349, 0.7795], ["H", "4e", 0.42, 0.7436, 0.8027], ["N", "4e", 0.2159, 0.1553, 0.8502], ["N", "4e", 0.3754, 0.465, 0.2733], ["S", "4e", 0.1936, 0.2499, 0.4604]], "relaxed_in": "r²SCAN+rVV10", "starting_structure": "a measured one from the Crystallography Open Database"}, "values": {"electron_mass_mₑ": 5.9, "electron_masses_by_direction_mₑ": {"along b": 3.0, "at 9° from c": 8.2, "at 9° from the normal to the bc plane": 20}, "electron_density_of_states_mass_mₑ": 9.9, "effective_density_of_conduction_states_at_300_K_per_cm3": 7.8e+20, "conduction_bottom_at": "near k = (0.5, 0.39, −1)", "distance_to_the_next_conduction_band_eV": 0.0, "hole_mass_mₑ": 9.5, "hole_masses_by_direction_mₑ": {"at 16° from [10−1]": 6.2, "at 25° from the normal to the bc plane": 7.4, "along b": 50}, "hole_density_of_states_mass_mₑ": 7.5, "effective_density_of_valence_states_at_300_K_per_cm3": 5.2e+20, "valence_top_at": "zone-boundary point k = (0.5, 0, −1)", "distance_to_the_next_valence_band_eV": 0.0}, "ground_state": {"method": "r²SCAN+rVV10", "program": "dft", "energy_above_hull_meV_per_atom": 264, "magnetic_order": "none"}, "notes_on_the_results": {"notes": ["HSE06 puts the conduction bottom at zone-boundary point k = (0, 0.5, 0.5), so the electrons' masses may differ from these.", "The interpolation failed our checks on a uniform k-mesh of 90 points, so these masses are from one of 240, with any finer points near the band edges.", "The remaining notes are on the crystal's structure and ground state.", "The crystal's relaxation moved far from the starting structure.", "Its volume ends 6% smaller and its cell's b ends 7% shorter than in the measured structure from which it began. The calculation leaves out thermal and zero-point expansion."], "on_the_method": {"known_error": "We have no test on crystals of molecules or on bands as narrow as its electrons' and holes', whose masses depend strongly on the functional, and whose real carriers often hop as small polarons."}}, "run_times": {"this_property": ["r²SCAN+rVV10 single point with band energies, 14 runs (60 atoms, 18 k-points): from 7 s (bands at 1 k-point) to 1.8 min (bands at 758 k-points) on 16 vCPUs, summing to 11 min.", "BoltzTraP2, band interpolation and Boltzmann transport (60 atoms, 4 bands, 510 irreducible k-points): 13 s on 4 vCPUs (AMD EPYC).", "BoltzTraP2, band interpolation and Boltzmann transport (60 atoms, 4 bands, 1,661 irreducible k-points): 50 s on 32 vCPUs (Intel Xeon).", "Together these used 3.3 vCPU-hours."]}}